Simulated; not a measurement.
{"formula": "K3OI", "space_group": "Pm-3m", "property": "point defect", "of": {"defect": "interstitial O"}, "method": {"name": "r²SCAN+rVV10 supercell at one k-point, searched from several starting structures in PBEsol, relaxed in VASP, given its energies by single points in our DFT code, corrected for its size, and set against HSE06's band edges", "program": "VASP 6.6.1 for the supercells' structures, with our DFT code for their energies, our DFT code for the band edges and the permittivity, and pydefect 0.10.1 for the correction", "known_error": "This sort of defect wasn't checked systematically, but donors' levels deeper than 0.1 eV were 0.4 eV from measured ones on average, and anion vacancies' 0.6 eV; formation energies were 0.5 eV off for Schottky and Frenkel pairs, nearly all in halides, and a like calculation of neutral oxygen vacancies was 0.8 eV off. All those tests but the oxygen vacancies' had VASP's energies for the supercells, and not our DFT code's. The cells weren't relaxed again in our DFT code, which would usually change the energies only slightly. A capture's relaxation and emission peak are more sensitive to that."}, "notes": ["Charges from 0 to −2 were calculated, in a supercell of 50 atoms whose images lie 11.7 Å apart. There, at one mean-value k-point, away from Γ, VASP relaxed ten defect structures with PBEsol, and then, with r²SCAN+rVV10, the best at each charge that the defect held. A relaxation stops, often at its first step in the second functional, once it is predicted to gain under 4 meV more in the first or 8 meV in the second, and that gain is counted. One that runs out of steps may have up to 50 meV left. The size correction (after Kumagai and Oba) uses a static permittivity of 7.8.", "I₂ and O₂ are taken as no richer than at 1000 K and 1 bar, and all else is at 0 K.", "Each charge's spin was chosen at a k-point that splits degenerate levels, and in PBEsol unless another came close there, so a higher one may be the true one. Only its likeliest places were calculated, so a lower one may have been missed. Only the nearest neighbours are listed, so longer bonds may be left out.", "The remaining notes are on the crystal's structure and ground state.", "The gap in r²SCAN+rVV10 is typically 20 to 30% too narrow, by our tests."], "caution": "Some of these results are doubtful; see the notes after them.", "values": {"host_band_gap_eV": 2.37, "stable_charges": [0, -2], "further_charges_may_be_stable": true, "transition_levels": [{"charges": "0/-2", "above_valence_band_eV": 2.08, "below_conduction_band_eV": 0.29}], "formation_energy_with_fermi_level_at_valence_band_top_eV": {"0": 0.65, "-1": 2.74, "-2": 4.82}, "formation_energy_with_fermi_level_in_mid_gap_eV": 0.65, "growth_for_these_energies": {"favours_the_defect": "most", "chemical_potentials_from_elements_at_0_K_eV": {"O": -1.55}, "in_equilibrium_with": ["solid K₁₀O₃I₄ from Alexandria", "solid K₅IO₆ (structure by analogy)"]}, "opposite_growth": {"chemical_potentials_from_elements_at_0_K_eV": {"O": -3.72}, "in_equilibrium_with": ["elemental K", "solid K₁₀O₃I₄ from Alexandria"], "adds_to_formation_energy_eV": 2.17}, "capture_of_a_carrier": {"charge_before": -2, "captures": "hole", "zero_phonon_line_eV": 2.07, "relaxation_energy_eV": null, "mean_phonon_energy_meV": null, "huang_rhys_factor": null, "classical_barrier_to_nonradiative_capture_eV": null, "emission_peak_if_radiative_eV": null, "emission_width_at_300_K_eV": null}}, "structure": {"cell": {"a": 5.25}, "sites": [["K", "3c", 0, 0.5, 0.5], ["O", "1b", 0.5, 0.5, 0.5], ["I", "1a", 0, 0, 0]], "relaxed_in": "r²SCAN+rVV10", "starting_structure": "a measured one from the Crystallography Open Database"}, "ground_state": {"method": "r²SCAN+rVV10", "program": "our DFT code", "energy_above_hull_meV_per_atom": 0, "magnetic_order": "none"}, "notes_on_the_results": {"notes": ["Aligned by the mean electrostatic potential, HSE06's valence-band top lies 0.67 eV below r²SCAN+rVV10's, and its conduction-band bottom 0.18 eV above r²SCAN+rVV10's, whose gap is 1.51 eV with the supercell's settings. These values leave out spin–orbit coupling, which hardly changes the ground state's gap. Unless it is said below, a deep level stays put while those edges move, so its depth changes by that edge's shift.", "The formation energies and levels are from single points in our DFT code with r²SCAN+rVV10, at the same k-point, on the structures that VASP relaxed: the perfect cell's and the defect's at charges of 0, −1 and −2. The elements' energies are our DFT code's too, as the chemical potentials are. The structures, the spins, the orbitals that decide which states count and the relaxation that follows a capture are VASP's. So are r²SCAN's own gap and band edges above, and the energy by which the perfect crystal traps a carrier, which therefore compares only roughly with the energies here.", "The level (0/−2) takes more than one electron at once, but there the charge −1 lies 0.01 eV higher, so near that a negative U isn't shown.", "At a charge of −2, it has 5 K at 2.44 to 2.86 Å and 1 I at 2.94 Å, and one I atom has moved 1.0 Å away from it. At a charge of 0, it has 1 O at 1.48 Å, and one O atom has moved 0.7 Å away from it.", "From its element at 0 K, whatever else that would form, it costs 1.55 eV less.", "At a charge of −2 the defect can capture a hole from the valence-band top, which frees 2.07 eV. The energy that the atoms then give to phonons is uncertain, since before they move the captured carrier may lie partly in a band, so it isn't given, and nor is what follows from it. Any error in HSE06's gap passes into these energies. This capture is at the level (−1/−2), 2.07 eV above the valence-band top and 0.30 eV below the conduction-band bottom. That isn't among the levels above, since the state at a charge of −1 misses being stable by 0.01 eV where it comes nearest. In that state, with one unpaired electron and 80% of the atoms' spin on one O, it has 4 K at 2.55 to 2.77 Å and 1 I at 2.56 Å, and one I atom has moved 0.7 Å away from it. The hole is taken from its band's edge, though by this method it first traps itself in this crystal, by 0.29 eV, which would lower the zero-phonon line by as much.", "No run was made at a positive charge, since the search stops where PBEsol shows no level of the defect's own for more holes, so such a state isn't ruled out. That near the conduction-band bottom, and at so high a charge, (0/−2) may not lie in the gap at all, given the error of the correction for the cell's size.", "The remaining notes are on the crystal's structure and ground state.", "Learned potentials relaxed some other structures of this formula and put them higher, and DFT didn't calculate them, so one may still be lower."]}, "run_times": {"this_property": ["Our DFT code, r²SCAN single point, 2 runs (5 atoms): 5 s (54 k-points) and 5 s (256 k-points) on 4 vCPUs (AMD EPYC).", "Our DFT code, r²SCAN single point with band energies, 2 runs (5 atoms, 54 k-points): 5 s (bands at 2 k-points) and 7 s (bands at 36 k-points) on 4 vCPUs (AMD EPYC).", "Our DFT code, HSE06 single point (5 atoms, 54 k-points): 9 s on 16 vCPUs (AMD EPYC).", "Our DFT code, r²SCAN single point with band energies (5 atoms, 128 k-points, bands at 4 k-points): 6 s on 4 vCPUs (AMD EPYC).", "Our DFT code, r²SCAN DFPT Γ-point phonons, permittivity and Born charges with their ground state (5 atoms, 5×5×5 k-mesh, further k-points of its own for the field's response): 32 s on 4 vCPUs (AMD EPYC).", "pydefect, finite-size charge corrections, 9 runs: 1 to 3 s each on 4 vCPUs (AMD EPYC), summing to 21 s.", "Our DFT code, r²SCAN+rVV10 single point, 4 runs (1 k-point): from 8 s (50 atoms) to 52 s (51 atoms, spin-polarised, charged cell) on 4 vCPUs (Intel Xeon), summing to 1.9 min.", "Our DFT code, r²SCAN+rVV10 single point with band energies (5 atoms, 128 k-points, bands at 4 k-points): 5 s on 4 vCPUs (Intel Xeon).", "Its runs, timed or not, include those on the perfect crystal, and any on an element, but not those behind its hull of competing phases."]}}